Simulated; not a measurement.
{"formula": "CeFe2TiO6", "space_group": "P2_1/c", "property": "Bader charges", "method": {"name": "r²SCAN+U (U = 1 eV on Ce, 2.5 eV on Fe and 1.4 eV on Ti), with Bader's analysis of the density", "program": "our DFT code", "known_error": "In our tests on over 100 crystals, our DFT code's and VASP's mean charges of an element differed by 0.01 e in the median, and by about 0.3 e at most, in perchlorates, where our DFT code's match a calculation with all the electrons."}, "notes": ["Sites are numbered by element in the order of the structure's list, and are given only where an element's atoms differ by 0.05 e or more.", "A Bader charge is not an oxidation state: in a salt it's usually smaller, and in an alloy it also counts how the atoms share the space.", "Our own script averages the atoms' charges, and gives any maximum of the density on a bond between two like atoms of a non-metal or metalloid to those atoms.", "The remaining notes are on the crystal's structure and ground state.", "In our tests on oxides, the gap in r²SCAN with a U missed measured ones by 0.5 eV on average, and was about as often too wide as too narrow.", "r²SCAN+U can choose the wrong magnetic order, or give one to a crystal that really has none."], "caution": "The crystal's structure or ground state is in some doubt; see the notes after the results.", "values": {"mean_charges_e": {"Ce": 2.37, "Fe": 1.46, "Ti": 2.41, "O": -1.28}, "charges_of_unlike_sites_e": {"O1": -1.25, "O2": -1.28, "O3": -1.31}, "mean_basin_volumes_Å3": {"Ce": 15.4, "Fe": 10.1, "Ti": 6.8, "O": 12.2}}, "structure": {"cell": {"a": 5.359, "b": 5.487, "c": 9.536, "beta": 124.25}, "sites": [["Ce", "2a", 0, 0, 0], ["Fe", "4e", 0.2446, 0.0285, 0.7319], ["Ti", "2d", 0.5, 0, 0.5], ["O", "4e", 0.1361, 0.1528, 0.4557], ["O", "4e", 0.2565, 0.6989, 0.4019], ["O", "4e", 0.3976, 0.117, 0.2732]], "relaxed_in": "r²SCAN+U (U = 1 eV on Ce, 2.5 eV on Fe and 1.4 eV on Ti)", "starting_structure": "a calculated one from the Alexandria database"}, "ground_state": {"method": "r²SCAN+U", "program": "our DFT code", "energy_above_hull_meV_per_atom": 136, "magnetic_order": "antiferromagnetic"}, "notes_on_the_results": {"notes": ["The remaining notes are on the crystal's structure and ground state.", "The lowest calculated mixture of competing phases rests on the fitted energy of Fe, with which that metal's compounds are usually off by 0.1 eV for each of its atoms, and seldom by over 0.3. Alloys and other metal-rich compounds of Fe are left out in r²SCAN+U, and one of them might lower the mixture."]}, "run_times": {"this_property": ["Our DFT code, r²SCAN+U single point with Bader charges (20 atoms, 168 k-points, spin-polarised): 1.7 min on 16 vCPUs (Intel Xeon)."]}}